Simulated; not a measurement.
{"formula": "Rb3BaMg2F9", "space_group": "P-3m1", "property": "relaxed structure and formation energy", "method": {"name": "r²SCAN", "program": "dft", "known_error": "On oxides and halides in our tests, it missed measured formation enthalpies by 0.07 eV per atom and volumes by 1% on average. Its competing phases and elements may have used any of our builds. Put on one zero, their energies agreed within 0.13 meV per atom in nine of ten, but about one magnetic run in fifty ended in another state."}, "notes": ["A learned potential took the relaxation's first steps, and DFT finished it. No distortion of lower symmetry was looked for, except any that an order of spins or orbitals brings, so the crystal may be unstable against one.", "The hull is built from a list of measured and predicted phases of these elements, in the same method. Most of those were relaxed by a learned potential and then loosely by DFT, which in a few left the potential's cell as it was.", "A label such as Rb1 counts that element's sites, in the structure's order.", "The formation energy is relative to bcc Rb, bcc Ba, hcp Mg and F₂ molecules.", "Our list of phases has no other structure of this formula, so none was compared.", "The gap of a halide in r²SCAN is typically 25 to 35% too narrow, by our tests."], "values": {"formation_energy_eV_per_atom": -3.529, "energy_above_hull_meV_per_atom": 60, "cohesive_energy_eV_per_atom": 4.57, "band_gap_eV": 6.96, "gap_is_direct": false, "least_direct_gap_eV": 6.98, "density_g_per_cm3": 4.09, "volume_Å3_per_atom": 16.6, "magnetic_order": "none", "dimensions_of_bonding": 3, "is_polar": false, "nearest_neighbours_Å": {"Mg–F": 1.97, "Ba–F": 2.53, "Rb–F": 2.86}, "neighbours": {"Rb1": "12 F (6 at 2.96 and 6 at 2.99 Å) [RbF₁₂ cuboctahedron]", "Rb2": "9 F (3 at 2.86 and 6 at 3.00 Å)", "Ba": "6 F at 2.53 Å [BaF₆ octahedron, angles 79 to 101°]", "Mg": "6 F (3 at 1.97 and 3 at 2.08 Å) [MgF₆ octahedron]", "F1": "2 Mg at 2.08 Å (180° apart) and 4 Rb (2 at 2.86 and 2 at 2.99 Å)", "F2": "1 Mg at 1.97 Å, 1 Ba at 2.53 Å and 3 Rb (1 at 2.96 and 2 at 3.00 Å)"}, "shortest_distances_of_other_pairs_Å": {"Rb–Mg": 3.43, "Rb–Ba": 3.87}, "lowest_mixture_of_other_formulas": [{"formula": "Rb3Mg2F7", "space_group": "I4/mmm", "share_of_atoms": 0.8, "formation_energy_eV_per_atom": -3.44, "structure_is_from": "Alexandria"}, {"formula": "BaF2", "space_group": "Fm-3m", "share_of_atoms": 0.2, "formation_energy_eV_per_atom": -4.183, "structure_is_from": "the Materials Project"}], "energy_above_that_mixture_meV_per_atom": 60}, "structure": {"cell": {"a": 5.989, "c": 8.016}, "sites": [["Rb", "1a", 0, 0, 0], ["Rb", "2d", "1/3", "2/3", 0.2843], ["Ba", "1b", 0, 0, 0.5], ["Mg", "2d", "1/3", "2/3", 0.8561], ["F", "3e", 0.5, 0, 0], ["F", "6i", 0.1793, 0.8207, 0.7131]], "relaxed_in": "r²SCAN", "before_relaxation": {"source": "a calculated one from the Alexandria database", "space_group": "P-3m1", "cell": {"a": 6.11, "c": 8.109}, "sites": [["Rb", "1a", 0, 0, 0], ["Rb", "2d", "1/3", "2/3", 0.2831], ["Ba", "1b", 0, 0, 0.5], ["Mg", "2d", "1/3", "2/3", 0.8532], ["F", "3e", 0.5, 0, 0], ["F", "6i", 0.1798, 0.8202, 0.7112]]}}, "notes_on_the_results": {"notes": ["Through its 6 F, Ba shares corners with 6 Mg. Through its 6 F, Mg shares corners with 3 Ba and 3 Mg (Mg–F–Mg 180°). That count leaves out Rb.", "No moments survive from a start with parallel spins.", "The band gap is indirect, from A to Γ. The least direct gap lies at Γ."]}, "run_times": {"relaxation_and_ground_state": ["The learned potential PET-MAD, first guess at the structure, which DFT may not use (15 atoms): 14 s on 4 vCPUs (AMD EPYC).", "r²SCAN single point, 2 runs (15 atoms): 10 s (36 k-points, spin-polarised) and 29 s (240 k-points) on 4 vCPUs (Intel Xeon).", "r²SCAN relaxation (15 atoms, 36 k-points, 4 steps): 20 s on 4 vCPUs (Intel Xeon).", "r²SCAN single point with band energies, 2 runs (15 atoms, 36 k-points): 10 s (bands at 12 k-points) and 33 s (bands at 46 k-points) on 4 vCPUs (Intel Xeon).", "Together these used 7.7 vCPU-minutes."]}}